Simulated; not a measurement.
{"series": "Sb in the voids of amorphous conductors", "what_changes": "the host", "about": "These values are gathered from the members' own records, and the series may have further members that aren't given here. A pair of members is compared in the methods that have both. The methods disagree on it if two put it in opposite orders, each by more than any stated margin, and it's otherwise too close to tell if one is within that margin. Signs are counted likewise. A percentage is null where the mean size is within the margin. Agreement between methods doesn't show that they're right.", "quantities": [{"quantity": "the mean solution energy of an extra atom that was put into a void, against its element, in eV", "methods_and_checks": [{"for": ["amorphous Al₆₀Ti₄₀", "amorphous Co₅₀Ta₅₀", "amorphous Co₅₀Ti₅₀", "amorphous Co₅₀Zr₅₀", "amorphous Co₅₅W₄₅", "amorphous Cu₅₀Ta₅₀", "amorphous Cu₅₀Zr₅₀", "amorphous Ir₄₅Ta₅₅", "amorphous Ni₅₀Ta₅₀", "amorphous Ni₅₀Zr₅₀", "amorphous Ni₅₅W₄₅", "amorphous Ni₆₀Nb₄₀", "amorphous Ru₅₀Ta₅₀", "amorphous Ru₅₀Ti₅₀", "amorphous Ru₅₀Zr₅₀", "amorphous Ru₇₀Ta₃₀", "amorphous Ti₆₀Ni₄₀", "amorphous Zr₆₁Ni₃₉"], "about": "Plane-wave PAW DFT, on paths that a learned potential proposed, in cells of 100 to 120 atoms that learned potentials quenched. The other methods are single points on them, and PBEsol's and RPBE's are scaled to their own volumes. This missed its check. In 16 scored cases in glasses of metals alone, the main method's mean barrier was on average 48% from the measured activation energy of diffusion (Hahn et al., 1987; Dörner and Mehrer, 1991; Sharma et al., 1994; Faupel et al., 2003; Rigoni et al., 2024), and too low in all, where our mark was 20%. So these single hops' barriers and rates shouldn't be taken for those of long-range diffusion. Changes between guests in one glass were off by a mean of 0.18 eV, or 65% of their measured size, and 8 of the 8 over 0.3 eV had the right sign. Ag's mean barrier in CuZr was 32% over a doubtful measurement that we had set aside beforehand. No solution energy was checked. Sites differ, so in nitrides and carbides a case's mean solution energy has a standard error of about 0.24 eV (34% of its typical size), and its mean barrier one of 0.23 eV (18%). In other hosts those are 0.16 eV (26%) and 0.18 eV (16%)."}, {"for": ["amorphous Co₂₀Fe₆₀B₂₀", "amorphous Co₆₉W₁₄P₁₇", "amorphous Ni₈₀P₂₀", "amorphous Pd₈₀Si₂₀", "amorphous Ru₇₂B₂₈", "amorphous Ru₈₀P₂₀"], "about": "Plane-wave PAW DFT, on paths that a learned potential proposed, in cells of 100 to 120 atoms that learned potentials quenched. The other methods are single points on them, and PBEsol's and RPBE's are scaled to their own volumes. This missed its check. In 16 scored cases in Pd–Cu–Si and Fe–Ni–B glasses, the main method's mean barrier was on average 58% from the measured activation energy of diffusion (as tabulated by Faupel et al., Rev. Mod. Phys., 2003), and too low in all, where our mark was 25%. So these single hops' barriers and rates shouldn't be taken for those of long-range diffusion. Changes between guests in one glass were off by a mean of 0.84 eV, or 95% of their measured size, and 29 of the 45 over 0.3 eV had the right sign. No solution energy was checked. Sites differ, so in nitrides and carbides a case's mean solution energy has a standard error of about 0.24 eV (34% of its typical size), and its mean barrier one of 0.23 eV (18%). In other hosts those are 0.16 eV (26%) and 0.18 eV (16%)."}, {"for": ["amorphous Hf₄₁Si₁₁N₄₈", "amorphous MoN", "amorphous Mo₂C", "amorphous Mo₃₆Si₁₈N₄₆", "amorphous NbN", "amorphous Ru₃₇Ta₃₇N₂₆", "amorphous Ru₄₆W₂₈N₂₆", "amorphous TaB₂", "amorphous TaC", "amorphous TaN", "amorphous Ta₂N", "amorphous Ta₃₆Si₁₄N₅₀", "amorphous Ta₃₉Al₁₄N₄₇", "amorphous Ta₄N", "amorphous Ta₄N₅", "amorphous Ta₄₀W₃₅Si₂₅", "amorphous Ta₅₀C₂₅N₂₅", "amorphous Ta₅₀N₃₂O₁₈", "amorphous Ta₅₀Si₂₀N₃₀", "amorphous Ta₇₅Si₂₅", "amorphous TiB₂", "amorphous TiN", "amorphous TiSi", "amorphous Ti₃₅Al₁₅N₅₀", "amorphous Ti₃₅Si₂₂N₄₃", "amorphous Ti₃₇Al₂₇C₃₆", "amorphous Ti₃₈B₂₅N₃₇", "amorphous Ti₄₂C₁₇N₄₁", "amorphous Ti₄₂Si₈N₅₀", "amorphous Ti₄₇N₃₃O₂₀", "amorphous VN", "amorphous WN", "amorphous WSi₂", "amorphous W₂C", "amorphous W₂N", "amorphous W₃₆Si₁₄N₅₀", "amorphous W₃₉Si₂₃N₃₈", "amorphous W₄N", "amorphous W₅₀Si₂₀N₃₀", "amorphous W₆₄B₂₀N₁₆", "amorphous ZrB₂", "amorphous Zr₄₁Si₁₁N₄₈"], "about": "Plane-wave PAW DFT, on paths that a learned potential proposed, in cells of 100 to 120 atoms that learned potentials quenched. The other methods are single points on them, and PBEsol's and RPBE's are scaled to their own volumes. This missed its check. It rests on three loose measurements of Cu's activation energy, with a mark of 25% on average. The last probably includes the energy of solution, and our mean top over the element is 58% under it. We found no value that we could use for amorphous Ta–N, Ta–Si–N, Ti–Si–N, W–N or a carbide. In 32 scored cases in metallic glasses the same barrier was on average 53% off, and too low in all. So these single hops' barriers and rates shouldn't be taken for those of long-range diffusion. No solution energy was checked. Sites differ, so in nitrides and carbides a case's mean solution energy has a standard error of about 0.24 eV (34% of its typical size), and its mean barrier one of 0.23 eV (18%). In other hosts those are 0.16 eV (26%) and 0.18 eV (16%)."}], "members": [{"member": "amorphous Al₆₀Ti₄₀"}, {"member": "amorphous Co₂₀Fe₆₀B₂₀"}, {"member": "amorphous Co₅₀Ta₅₀"}, {"member": "amorphous Co₅₀Ti₅₀"}, {"member": "amorphous Co₅₀Zr₅₀"}, {"member": "amorphous Co₅₅W₄₅"}, {"member": "amorphous Co₆₉W₁₄P₁₇"}, {"member": "amorphous Cu₅₀Ta₅₀", "note": "In 5 of 6 places it took a host atom's site.", "PBEsol": 0.59, "RPBE": 0.7}, {"member": "amorphous Cu₅₀Zr₅₀", "note": "In 2 of 6 places it took a host atom's site. Its record has doubts on 1 of 6 places.", "r²SCAN": -0.77, "PBEsol": -0.69, "RPBE": -0.57}, {"member": "amorphous Hf₄₁Si₁₁N₄₈", "note": "In 1 of 6 places it took a host atom's site.", "r²SCAN": 1.03, "PBEsol": 0.84, "RPBE": 1.11}, {"member": "amorphous Ir₄₅Ta₅₅", "note": "In 2 of 6 places it took a host atom's site.", "r²SCAN": 0.97, "PBEsol": 0.61, "RPBE": 0.95}, {"member": "amorphous MoN", "note": "In 1 of 6 places it took a host atom's site. Its record has doubts on 3 of 6 places.", "r²SCAN": 1.94, "PBEsol": 1.32, "RPBE": 2.02}, {"member": "amorphous Mo₂C", "note": "In 2 of 6 places it took a host atom's site. Its record has doubts on 1 of 6 places.", "r²SCAN": 1.6, "PBEsol": 1.31, "RPBE": 1.65}, {"member": "amorphous Mo₃₆Si₁₈N₄₆"}, {"member": "amorphous NbN", "note": "In 2 of 6 places it took a host atom's site. Its record has doubts on 3 of 6 places.", "r²SCAN": 1.68, "PBEsol": 1.27, "RPBE": 1.81}, {"member": "amorphous Ni₅₀Ta₅₀", "note": "In 6 of 6 places it took a host atom's site. Its record has doubts on 1 of 6 places.", "r²SCAN": 0.54, "PBEsol": 0.37, "RPBE": 0.55}, {"member": "amorphous Ni₅₀Zr₅₀", "note": "In 3 of 6 places it took a host atom's site.", "r²SCAN": -0.66}, {"member": "amorphous Ni₅₅W₄₅", "note": "In 6 of 6 places it took a host atom's site.", "r²SCAN": 0.68, "PBEsol": 0.54, "RPBE": 0.77}, {"member": "amorphous Ni₆₀Nb₄₀", "note": "In 5 of 6 places it took a host atom's site. Its record has doubts on 1 of 6 places.", "PBEsol": 0.38, "RPBE": 0.48}, {"member": "amorphous Ni₈₀P₂₀"}, {"member": "amorphous Pd₈₀Si₂₀", "note": "In 2 of 6 places it took a host atom's site.", "PBEsol": -0.41, "RPBE": -0.27}, {"member": "amorphous Ru₃₇Ta₃₇N₂₆", "note": "In 3 of 6 places it took a host atom's site.", "r²SCAN": 0.93, "PBEsol": 0.65, "RPBE": 0.98}, {"member": "amorphous Ru₄₆W₂₈N₂₆", "note": "In 2 of 6 places it took a host atom's site. Its record has doubts on 1 of 6 places.", "PBEsol": 0.59, "RPBE": 1.0}, {"member": "amorphous Ru₅₀Ta₅₀", "note": "In 4 of 6 places it took a host atom's site.", "r²SCAN": 0.47, "PBEsol": 0.38, "RPBE": 0.54}, {"member": "amorphous Ru₅₀Ti₅₀", "note": "In 3 of 6 places it took a host atom's site.", "PBEsol": 0.09, "RPBE": 0.3}, {"member": "amorphous Ru₅₀Zr₅₀", "note": "In 4 of 6 places it took a host atom's site.", "PBEsol": -0.41, "RPBE": -0.2}, {"member": "amorphous Ru₇₀Ta₃₀", "note": "In 3 of 6 places it took a host atom's site. Its record has doubts on 1 of 6 places.", "PBEsol": 0.22, "RPBE": 0.44}, {"member": "amorphous Ru₇₂B₂₈", "note": "In 3 of 6 places it took a host atom's site. Its record has doubts on 2 of 6 places.", "r²SCAN": 1.08, "PBEsol": 0.98, "RPBE": 1.07}, {"member": "amorphous Ru₈₀P₂₀", "note": "In 6 of 6 places it took a host atom's site. Its record has doubts on 1 of 6 places.", "r²SCAN": 0.99, "PBEsol": 0.86, "RPBE": 0.95}, {"member": "amorphous TaB₂", "note": "In 4 of 6 places it took a host atom's site. Its record has doubts on 2 of 6 places.", "r²SCAN": 3.73, "PBEsol": 3.23, "RPBE": 3.48}, {"member": "amorphous TaC", "note": "In 2 of 6 places it took a host atom's site. Its record has doubts on 4 of 6 places.", "r²SCAN": 1.43, "PBEsol": 0.99, "RPBE": 1.45}, {"member": "amorphous TaN", "note": "In 1 of 6 places it took a host atom's site. Its record has doubts on 2 of 6 places.", "r²SCAN": 1.97, "PBEsol": 1.58, "RPBE": 2.06}, {"member": "amorphous Ta₂N", "note": "In 2 of 6 places it took a host atom's site. Its record has doubts on 4 of 6 places.", "r²SCAN": 0.61, "PBEsol": 0.36, "RPBE": 0.72}, {"member": "amorphous Ta₃₆Si₁₄N₅₀", "note": "Its record has doubts on 3 of 6 places.", "PBEsol": 1.6, "RPBE": 2.3}, {"member": "amorphous Ta₃₉Al₁₄N₄₇", "note": "In 3 of 6 places it took a host atom's site. Its record has doubts on 1 of 6 places.", "r²SCAN": 2.18, "PBEsol": 1.93, "RPBE": 2.14}, {"member": "amorphous Ta₄N", "note": "In 1 of 6 places it took a host atom's site. Its record has doubts on 2 of 6 places.", "r²SCAN": -0.16, "PBEsol": -0.21, "RPBE": 0.05}, {"member": "amorphous Ta₄N₅", "note": "Its record has doubts on 2 of 6 places.", "PBEsol": 1.18, "RPBE": 1.62}, {"member": "amorphous Ta₄₀W₃₅Si₂₅", "note": "In 4 of 6 places it took a host atom's site. Its record has doubts on 2 of 6 places.", "r²SCAN": 1.84, "PBEsol": 1.63, "RPBE": 1.88}, {"member": "amorphous Ta₅₀C₂₅N₂₅", "note": "In 1 of 6 places it took a host atom's site. Its record has doubts on 2 of 6 places.", "r²SCAN": 1.95, "PBEsol": 1.32, "RPBE": 1.9}, {"member": "amorphous Ta₅₀N₃₂O₁₈", "note": "In 1 of 6 places it took a host atom's site. Its record has doubts on 1 of 6 places.", "r²SCAN": 0.96, "PBEsol": 0.71, "RPBE": 1.46}, {"member": "amorphous Ta₅₀Si₂₀N₃₀", "note": "In 3 of 6 places it took a host atom's site. Its record has doubts on 1 of 6 places.", "PBEsol": 1.28, "RPBE": 1.44}, {"member": "amorphous Ta₇₅Si₂₅", "note": "In 3 of 6 places it took a host atom's site. Its record has doubts on 1 of 6 places.", "r²SCAN": 1.81, "PBEsol": 1.62, "RPBE": 1.83}, {"member": "amorphous TiB₂"}, {"member": "amorphous TiN", "note": "In 1 of 4 places it took a host atom's site. Its record has doubts on 3 of 4 places.", "r²SCAN": 1.89, "PBEsol": 1.48, "RPBE": 1.94}, {"member": "amorphous TiSi", "note": "In 5 of 6 places it took a host atom's site.", "r²SCAN": 0.93, "PBEsol": 0.84, "RPBE": 0.97}, {"member": "amorphous Ti₃₅Al₁₅N₅₀", "note": "In 1 of 6 places it took a host atom's site. Its record has doubts on 1 of 6 places.", "r²SCAN": 1.6, "PBEsol": 1.37, "RPBE": 1.59}, {"member": "amorphous Ti₃₅Si₂₂N₄₃"}, {"member": "amorphous Ti₃₇Al₂₇C₃₆", "note": "In 2 of 6 places it took a host atom's site. Its record has doubts on 3 of 6 places.", "r²SCAN": 1.12, "PBEsol": 0.91}, {"member": "amorphous Ti₃₈B₂₅N₃₇", "note": "In 1 of 6 places it took a host atom's site. Its record has doubts on 1 of 6 places.", "PBEsol": 1.6, "RPBE": 2.26}, {"member": "amorphous Ti₄₂C₁₇N₄₁", "note": "Its record has doubts on 2 of 6 places.", "r²SCAN": 1.51, "PBEsol": 0.97, "RPBE": 1.72}, {"member": "amorphous Ti₄₂Si₈N₅₀", "note": "5 of 6 places gave a value. Its record has doubts on 1 of 6 places.", "r²SCAN": 0.44, "PBEsol": 0.11, "RPBE": 0.73}, {"member": "amorphous Ti₄₇N₃₃O₂₀", "note": "In 1 of 6 places it took a host atom's site. Its record has doubts on 2 of 6 places.", "r²SCAN": 0.27, "PBEsol": 0.02, "RPBE": 0.73}, {"member": "amorphous Ti₆₀Ni₄₀"}, {"member": "amorphous VN"}, {"member": "amorphous WN", "note": "Its record has doubts on 2 of 6 places.", "r²SCAN": 1.78, "PBEsol": 1.29, "RPBE": 2.02}, {"member": "amorphous WSi₂", "note": "In 2 of 6 places it took a host atom's site. Its record has doubts on 2 of 6 places.", "r²SCAN": 1.53, "PBEsol": 1.09, "RPBE": 1.38}, {"member": "amorphous W₂C", "note": "In 1 of 6 places it took a host atom's site. Its record has doubts on 2 of 6 places.", "r²SCAN": 2.7, "RPBE": 2.65}, {"member": "amorphous W₂N", "note": "Its record has doubts on 2 of 6 places.", "PBEsol": 0.13, "RPBE": 0.84}, {"member": "amorphous W₃₆Si₁₄N₅₀", "note": "Its record has doubts on 2 of 6 places.", "PBEsol": 0.89}, {"member": "amorphous W₃₉Si₂₃N₃₈", "note": "In 1 of 6 places it took a host atom's site. Its record has doubts on 1 of 6 places.", "r²SCAN": 1.5, "PBEsol": 0.96, "RPBE": 1.44}, {"member": "amorphous W₄N", "note": "In 4 of 6 places it took a host atom's site.", "r²SCAN": 1.63, "RPBE": 1.64}, {"member": "amorphous W₅₀Si₂₀N₃₀", "note": "In 2 of 6 places it took a host atom's site. Its record has doubts on 2 of 6 places.", "r²SCAN": 1.39, "PBEsol": 1.04, "RPBE": 1.37}, {"member": "amorphous W₆₄B₂₀N₁₆", "note": "In 3 of 6 places it took a host atom's site. Its record has doubts on 2 of 6 places.", "r²SCAN": 1.77, "RPBE": 1.77}, {"member": "amorphous ZrB₂", "note": "In 1 of 6 places it took a host atom's site. Its record has doubts on 1 of 6 places.", "r²SCAN": 1.95, "PBEsol": 1.62, "RPBE": 1.92}, {"member": "amorphous Zr₄₁Si₁₁N₄₈", "note": "In 4 of 6 places it took a host atom's site.", "r²SCAN": 0.78, "PBEsol": 0.49, "RPBE": 1.0}, {"member": "amorphous Zr₆₁Ni₃₉", "note": "In 2 of 6 places it took a host atom's site.", "r²SCAN": -1.2, "PBEsol": -1.17, "RPBE": -0.99}]}, {"quantity": "the mean barrier of the lowest single hop that was found from where it came to rest, in eV", "methods_and_checks": [{"for": ["amorphous Al₆₀Ti₄₀", "amorphous Co₅₀Ta₅₀", "amorphous Co₅₀Ti₅₀", "amorphous Co₅₀Zr₅₀", "amorphous Co₅₅W₄₅", "amorphous Cu₅₀Ta₅₀", "amorphous Cu₅₀Zr₅₀", "amorphous Ir₄₅Ta₅₅", "amorphous Ni₅₀Ta₅₀", "amorphous Ni₅₀Zr₅₀", "amorphous Ni₅₅W₄₅", "amorphous Ni₆₀Nb₄₀", "amorphous Ru₅₀Ta₅₀", "amorphous Ru₅₀Ti₅₀", "amorphous Ru₅₀Zr₅₀", "amorphous Ru₇₀Ta₃₀", "amorphous Ti₆₀Ni₄₀", "amorphous Zr₆₁Ni₃₉"], "about": "Plane-wave PAW DFT, on paths that a learned potential proposed, in cells of 100 to 120 atoms that learned potentials quenched. The other methods are single points on them, and PBEsol's and RPBE's are scaled to their own volumes. This missed its check. In 16 scored cases in glasses of metals alone, the main method's mean barrier was on average 48% from the measured activation energy of diffusion (Hahn et al., 1987; Dörner and Mehrer, 1991; Sharma et al., 1994; Faupel et al., 2003; Rigoni et al., 2024), and too low in all, where our mark was 20%. So these single hops' barriers and rates shouldn't be taken for those of long-range diffusion. Changes between guests in one glass were off by a mean of 0.18 eV, or 65% of their measured size, and 8 of the 8 over 0.3 eV had the right sign. Ag's mean barrier in CuZr was 32% over a doubtful measurement that we had set aside beforehand. No solution energy was checked. Sites differ, so in nitrides and carbides a case's mean solution energy has a standard error of about 0.24 eV (34% of its typical size), and its mean barrier one of 0.23 eV (18%). In other hosts those are 0.16 eV (26%) and 0.18 eV (16%)."}, {"for": ["amorphous Co₂₀Fe₆₀B₂₀", "amorphous Co₆₉W₁₄P₁₇", "amorphous Ni₈₀P₂₀", "amorphous Pd₈₀Si₂₀", "amorphous Ru₇₂B₂₈", "amorphous Ru₈₀P₂₀"], "about": "Plane-wave PAW DFT, on paths that a learned potential proposed, in cells of 100 to 120 atoms that learned potentials quenched. The other methods are single points on them, and PBEsol's and RPBE's are scaled to their own volumes. This missed its check. In 16 scored cases in Pd–Cu–Si and Fe–Ni–B glasses, the main method's mean barrier was on average 58% from the measured activation energy of diffusion (as tabulated by Faupel et al., Rev. Mod. Phys., 2003), and too low in all, where our mark was 25%. So these single hops' barriers and rates shouldn't be taken for those of long-range diffusion. Changes between guests in one glass were off by a mean of 0.84 eV, or 95% of their measured size, and 29 of the 45 over 0.3 eV had the right sign. No solution energy was checked. Sites differ, so in nitrides and carbides a case's mean solution energy has a standard error of about 0.24 eV (34% of its typical size), and its mean barrier one of 0.23 eV (18%). In other hosts those are 0.16 eV (26%) and 0.18 eV (16%)."}, {"for": ["amorphous Hf₄₁Si₁₁N₄₈", "amorphous MoN", "amorphous Mo₂C", "amorphous Mo₃₆Si₁₈N₄₆", "amorphous NbN", "amorphous Ru₃₇Ta₃₇N₂₆", "amorphous Ru₄₆W₂₈N₂₆", "amorphous TaB₂", "amorphous TaC", "amorphous TaN", "amorphous Ta₂N", "amorphous Ta₃₆Si₁₄N₅₀", "amorphous Ta₃₉Al₁₄N₄₇", "amorphous Ta₄N", "amorphous Ta₄N₅", "amorphous Ta₄₀W₃₅Si₂₅", "amorphous Ta₅₀C₂₅N₂₅", "amorphous Ta₅₀N₃₂O₁₈", "amorphous Ta₅₀Si₂₀N₃₀", "amorphous Ta₇₅Si₂₅", "amorphous TiB₂", "amorphous TiN", "amorphous TiSi", "amorphous Ti₃₅Al₁₅N₅₀", "amorphous Ti₃₅Si₂₂N₄₃", "amorphous Ti₃₇Al₂₇C₃₆", "amorphous Ti₃₈B₂₅N₃₇", "amorphous Ti₄₂C₁₇N₄₁", "amorphous Ti₄₂Si₈N₅₀", "amorphous Ti₄₇N₃₃O₂₀", "amorphous VN", "amorphous WN", "amorphous WSi₂", "amorphous W₂C", "amorphous W₂N", "amorphous W₃₆Si₁₄N₅₀", "amorphous W₃₉Si₂₃N₃₈", "amorphous W₄N", "amorphous W₅₀Si₂₀N₃₀", "amorphous W₆₄B₂₀N₁₆", "amorphous ZrB₂", "amorphous Zr₄₁Si₁₁N₄₈"], "about": "Plane-wave PAW DFT, on paths that a learned potential proposed, in cells of 100 to 120 atoms that learned potentials quenched. The other methods are single points on them, and PBEsol's and RPBE's are scaled to their own volumes. This missed its check. It rests on three loose measurements of Cu's activation energy, with a mark of 25% on average. The last probably includes the energy of solution, and our mean top over the element is 58% under it. We found no value that we could use for amorphous Ta–N, Ta–Si–N, Ti–Si–N, W–N or a carbide. In 32 scored cases in metallic glasses the same barrier was on average 53% off, and too low in all. So these single hops' barriers and rates shouldn't be taken for those of long-range diffusion. No solution energy was checked. Sites differ, so in nitrides and carbides a case's mean solution energy has a standard error of about 0.24 eV (34% of its typical size), and its mean barrier one of 0.23 eV (18%). In other hosts those are 0.16 eV (26%) and 0.18 eV (16%)."}], "members": [{"member": "amorphous Al₆₀Ti₄₀"}, {"member": "amorphous Co₂₀Fe₆₀B₂₀"}, {"member": "amorphous Co₅₀Ta₅₀"}, {"member": "amorphous Co₅₀Ti₅₀"}, {"member": "amorphous Co₅₀Zr₅₀"}, {"member": "amorphous Co₅₅W₄₅"}, {"member": "amorphous Co₆₉W₁₄P₁₇"}, {"member": "amorphous Cu₅₀Ta₅₀", "note": "In 5 of 6 places it took a host atom's site.", "RPBE": 1.02}, {"member": "amorphous Cu₅₀Zr₅₀", "note": "In 2 of 6 places it took a host atom's site. Its record has doubts on 1 of 6 places.", "r²SCAN": 0.98, "PBEsol": 1.0, "RPBE": 0.92}, {"member": "amorphous Hf₄₁Si₁₁N₄₈", "note": "In 1 of 6 places it took a host atom's site.", "r²SCAN": 2.19, "PBEsol": 2.12, "RPBE": 2.07}, {"member": "amorphous Ir₄₅Ta₅₅", "note": "In 2 of 6 places it took a host atom's site.", "r²SCAN": 1.62, "PBEsol": 1.65}, {"member": "amorphous MoN", "note": "In 1 of 6 places it took a host atom's site. Its record has doubts on 3 of 6 places.", "PBEsol": 2.1, "RPBE": 1.97}, {"member": "amorphous Mo₂C", "note": "In 2 of 6 places it took a host atom's site. Its record has doubts on 1 of 6 places.", "PBEsol": 1.75, "RPBE": 1.67}, {"member": "amorphous Mo₃₆Si₁₈N₄₆"}, {"member": "amorphous NbN", "note": "In 2 of 6 places it took a host atom's site. Its record has doubts on 3 of 6 places.", "PBEsol": 2.33, "RPBE": 2.31}, {"member": "amorphous Ni₅₀Ta₅₀", "note": "In 6 of 6 places it took a host atom's site. Its record has doubts on 1 of 6 places.", "r²SCAN": 1.96, "PBEsol": 2.0, "RPBE": 1.82}, {"member": "amorphous Ni₅₀Zr₅₀", "note": "In 3 of 6 places it took a host atom's site.", "PBEsol": 0.9, "RPBE": 0.85}, {"member": "amorphous Ni₅₅W₄₅", "note": "In 6 of 6 places it took a host atom's site.", "r²SCAN": 1.84, "PBEsol": 1.84, "RPBE": 1.62}, {"member": "amorphous Ni₆₀Nb₄₀", "note": "In 5 of 6 places it took a host atom's site. Its record has doubts on 1 of 6 places.", "r²SCAN": 1.5, "PBEsol": 1.51, "RPBE": 1.4}, {"member": "amorphous Ni₈₀P₂₀"}, {"member": "amorphous Pd₈₀Si₂₀", "note": "In 2 of 6 places it took a host atom's site.", "PBEsol": 1.05, "RPBE": 0.79}, {"member": "amorphous Ru₃₇Ta₃₇N₂₆", "note": "In 3 of 6 places it took a host atom's site.", "r²SCAN": 2.92, "PBEsol": 2.96, "RPBE": 2.67}, {"member": "amorphous Ru₄₆W₂₈N₂₆", "note": "In 2 of 6 places it took a host atom's site. Its record has doubts on 1 of 6 places.", "r²SCAN": 1.56, "PBEsol": 1.72, "RPBE": 1.46}, {"member": "amorphous Ru₅₀Ta₅₀", "note": "In 4 of 6 places it took a host atom's site.", "r²SCAN": 1.67, "PBEsol": 1.58, "RPBE": 1.5}, {"member": "amorphous Ru₅₀Ti₅₀", "note": "In 3 of 6 places it took a host atom's site.", "r²SCAN": 0.89, "PBEsol": 0.93}, {"member": "amorphous Ru₅₀Zr₅₀", "note": "In 4 of 6 places it took a host atom's site.", "r²SCAN": 1.21, "PBEsol": 1.23}, {"member": "amorphous Ru₇₀Ta₃₀", "note": "In 3 of 6 places it took a host atom's site. Its record has doubts on 1 of 6 places.", "r²SCAN": 1.45, "PBEsol": 1.54, "RPBE": 1.37}, {"member": "amorphous Ru₇₂B₂₈", "note": "In 3 of 6 places it took a host atom's site. Its record has doubts on 2 of 6 places.", "r²SCAN": 2.03, "PBEsol": 2.07, "RPBE": 1.94}, {"member": "amorphous Ru₈₀P₂₀", "note": "In 6 of 6 places it took a host atom's site. Its record has doubts on 1 of 6 places.", "r²SCAN": 1.48, "PBEsol": 1.59, "RPBE": 1.38}, {"member": "amorphous TaB₂", "note": "In 4 of 6 places it took a host atom's site. Its record has doubts on 2 of 6 places.", "r²SCAN": 2.54, "PBEsol": 2.62, "RPBE": 2.38}, {"member": "amorphous TaC", "note": "In 2 of 6 places it took a host atom's site. Its record has doubts on 4 of 6 places.", "r²SCAN": 2.5, "PBEsol": 2.48, "RPBE": 2.32}, {"member": "amorphous TaN", "note": "In 1 of 6 places it took a host atom's site. Its record has doubts on 2 of 6 places.", "r²SCAN": 3.24, "PBEsol": 3.31, "RPBE": 2.91}, {"member": "amorphous Ta₂N", "note": "In 2 of 6 places it took a host atom's site. Its record has doubts on 4 of 6 places.", "r²SCAN": 2.1, "PBEsol": 2.16, "RPBE": 1.96}, {"member": "amorphous Ta₃₆Si₁₄N₅₀", "note": "Its record has doubts on 3 of 6 places.", "r²SCAN": 1.89, "PBEsol": 1.7, "RPBE": 1.68}, {"member": "amorphous Ta₃₉Al₁₄N₄₇", "note": "In 3 of 6 places it took a host atom's site. Its record has doubts on 1 of 6 places.", "r²SCAN": 2.68, "PBEsol": 2.48, "RPBE": 2.47}, {"member": "amorphous Ta₄N", "note": "In 1 of 6 places it took a host atom's site. Its record has doubts on 2 of 6 places.", "r²SCAN": 2.31, "PBEsol": 2.24, "RPBE": 2.14}, {"member": "amorphous Ta₄N₅", "note": "Its record has doubts on 2 of 6 places.", "r²SCAN": 2.81, "PBEsol": 2.58, "RPBE": 2.54}, {"member": "amorphous Ta₄₀W₃₅Si₂₅", "note": "In 4 of 6 places it took a host atom's site. Its record has doubts on 2 of 6 places.", "PBEsol": 1.68, "RPBE": 1.59}, {"member": "amorphous Ta₅₀C₂₅N₂₅", "note": "In 1 of 6 places it took a host atom's site. Its record has doubts on 2 of 6 places.", "r²SCAN": 2.68, "PBEsol": 2.83, "RPBE": 2.46}, {"member": "amorphous Ta₅₀N₃₂O₁₈", "note": "In 1 of 6 places it took a host atom's site. Its record has doubts on 1 of 6 places.", "r²SCAN": 2.39, "PBEsol": 2.33, "RPBE": 2.17}, {"member": "amorphous Ta₅₀Si₂₀N₃₀", "note": "In 3 of 6 places it took a host atom's site. Its record has doubts on 1 of 6 places.", "r²SCAN": 2.17, "PBEsol": 1.87, "RPBE": 1.9}, {"member": "amorphous Ta₇₅Si₂₅", "note": "In 3 of 6 places it took a host atom's site. Its record has doubts on 1 of 6 places.", "RPBE": 1.63}, {"member": "amorphous TiB₂", "note": "In 4 of 6 places it took a host atom's site. Its record has doubts on 4 of 6 places.", "r²SCAN": 3.34, "PBEsol": 3.59, "RPBE": 3.25}, {"member": "amorphous TiN", "note": "In 1 of 4 places it took a host atom's site. Its record has doubts on 3 of 4 places.", "r²SCAN": 2.28, "PBEsol": 2.23, "RPBE": 1.99}, {"member": "amorphous TiSi", "note": "In 5 of 6 places it took a host atom's site.", "r²SCAN": 1.76, "PBEsol": 1.81, "RPBE": 1.6}, {"member": "amorphous Ti₃₅Al₁₅N₅₀", "note": "In 1 of 6 places it took a host atom's site. Its record has doubts on 1 of 6 places.", "PBEsol": 2.29, "RPBE": 2.4}, {"member": "amorphous Ti₃₅Si₂₂N₄₃"}, {"member": "amorphous Ti₃₇Al₂₇C₃₆", "note": "In 2 of 6 places it took a host atom's site. Its record has doubts on 3 of 6 places.", "r²SCAN": 1.82, "RPBE": 1.66}, {"member": "amorphous Ti₃₈B₂₅N₃₇", "note": "In 1 of 6 places it took a host atom's site. Its record has doubts on 1 of 6 places.", "r²SCAN": 1.65, "PBEsol": 1.6, "RPBE": 1.45}, {"member": "amorphous Ti₄₂C₁₇N₄₁", "note": "Its record has doubts on 2 of 6 places.", "r²SCAN": 1.55, "PBEsol": 1.48, "RPBE": 1.36}, {"member": "amorphous Ti₄₂Si₈N₅₀", "note": "5 of 6 places gave a value. Its record has doubts on 1 of 6 places.", "r²SCAN": 2.57, "PBEsol": 2.32, "RPBE": 2.3}, {"member": "amorphous Ti₄₇N₃₃O₂₀", "note": "In 1 of 6 places it took a host atom's site. Its record has doubts on 2 of 6 places.", "r²SCAN": 2.45, "PBEsol": 2.39, "RPBE": 2.32}, {"member": "amorphous Ti₆₀Ni₄₀"}, {"member": "amorphous VN"}, {"member": "amorphous WN", "note": "Its record has doubts on 2 of 6 places.", "PBEsol": 2.26, "RPBE": 2.23}, {"member": "amorphous WSi₂", "note": "In 2 of 6 places it took a host atom's site. Its record has doubts on 2 of 6 places.", "r²SCAN": 1.28, "RPBE": 1.07}, {"member": "amorphous W₂C", "note": "In 1 of 6 places it took a host atom's site. Its record has doubts on 2 of 6 places.", "r²SCAN": 2.4, "RPBE": 2.24}, {"member": "amorphous W₂N", "note": "Its record has doubts on 2 of 6 places.", "r²SCAN": 2.62, "PBEsol": 2.69, "RPBE": 2.39}, {"member": "amorphous W₃₆Si₁₄N₅₀", "note": "Its record has doubts on 2 of 6 places.", "r²SCAN": 1.88, "PBEsol": 1.76, "RPBE": 1.73}, {"member": "amorphous W₃₉Si₂₃N₃₈", "note": "In 1 of 6 places it took a host atom's site. Its record has doubts on 1 of 6 places.", "r²SCAN": 2.19, "PBEsol": 2.05, "RPBE": 1.92}, {"member": "amorphous W₄N", "note": "In 4 of 6 places it took a host atom's site.", "r²SCAN": 1.95, "PBEsol": 1.92, "RPBE": 1.83}, {"member": "amorphous W₅₀Si₂₀N₃₀", "note": "In 2 of 6 places it took a host atom's site. Its record has doubts on 2 of 6 places.", "r²SCAN": 1.63, "PBEsol": 1.54, "RPBE": 1.51}, {"member": "amorphous W₆₄B₂₀N₁₆", "note": "In 3 of 6 places it took a host atom's site. Its record has doubts on 2 of 6 places.", "PBEsol": 3.78, "RPBE": 3.41}, {"member": "amorphous ZrB₂", "note": "In 1 of 6 places it took a host atom's site. Its record has doubts on 1 of 6 places.", "r²SCAN": 2.83, "PBEsol": 2.94, "RPBE": 2.75}, {"member": "amorphous Zr₄₁Si₁₁N₄₈", "note": "In 4 of 6 places it took a host atom's site.", "r²SCAN": 1.36, "PBEsol": 1.32, "RPBE": 1.19}, {"member": "amorphous Zr₆₁Ni₃₉", "note": "In 2 of 6 places it took a host atom's site.", "r²SCAN": 1.26, "PBEsol": 1.27}]}, {"quantity": "the mean energy at that hop's top, against the guest's element, in eV", "methods_and_checks": [{"for": ["amorphous Al₆₀Ti₄₀", "amorphous Co₅₀Ta₅₀", "amorphous Co₅₀Ti₅₀", "amorphous Co₅₀Zr₅₀", "amorphous Co₅₅W₄₅", "amorphous Cu₅₀Ta₅₀", "amorphous Cu₅₀Zr₅₀", "amorphous Ir₄₅Ta₅₅", "amorphous Ni₅₀Ta₅₀", "amorphous Ni₅₀Zr₅₀", "amorphous Ni₅₅W₄₅", "amorphous Ni₆₀Nb₄₀", "amorphous Ru₅₀Ta₅₀", "amorphous Ru₅₀Ti₅₀", "amorphous Ru₅₀Zr₅₀", "amorphous Ru₇₀Ta₃₀", "amorphous Ti₆₀Ni₄₀", "amorphous Zr₆₁Ni₃₉"], "about": "Plane-wave PAW DFT, on paths that a learned potential proposed, in cells of 100 to 120 atoms that learned potentials quenched. The other methods are single points on them, and PBEsol's and RPBE's are scaled to their own volumes. This missed its check. In 16 scored cases in glasses of metals alone, the main method's mean barrier was on average 48% from the measured activation energy of diffusion (Hahn et al., 1987; Dörner and Mehrer, 1991; Sharma et al., 1994; Faupel et al., 2003; Rigoni et al., 2024), and too low in all, where our mark was 20%. So these single hops' barriers and rates shouldn't be taken for those of long-range diffusion. Changes between guests in one glass were off by a mean of 0.18 eV, or 65% of their measured size, and 8 of the 8 over 0.3 eV had the right sign. Ag's mean barrier in CuZr was 32% over a doubtful measurement that we had set aside beforehand. No solution energy was checked. Sites differ, so in nitrides and carbides a case's mean solution energy has a standard error of about 0.24 eV (34% of its typical size), and its mean barrier one of 0.23 eV (18%). In other hosts those are 0.16 eV (26%) and 0.18 eV (16%)."}, {"for": ["amorphous Co₂₀Fe₆₀B₂₀", "amorphous Co₆₉W₁₄P₁₇", "amorphous Ni₈₀P₂₀", "amorphous Pd₈₀Si₂₀", "amorphous Ru₇₂B₂₈", "amorphous Ru₈₀P₂₀"], "about": "Plane-wave PAW DFT, on paths that a learned potential proposed, in cells of 100 to 120 atoms that learned potentials quenched. The other methods are single points on them, and PBEsol's and RPBE's are scaled to their own volumes. This missed its check. In 16 scored cases in Pd–Cu–Si and Fe–Ni–B glasses, the main method's mean barrier was on average 58% from the measured activation energy of diffusion (as tabulated by Faupel et al., Rev. Mod. Phys., 2003), and too low in all, where our mark was 25%. So these single hops' barriers and rates shouldn't be taken for those of long-range diffusion. Changes between guests in one glass were off by a mean of 0.84 eV, or 95% of their measured size, and 29 of the 45 over 0.3 eV had the right sign. No solution energy was checked. Sites differ, so in nitrides and carbides a case's mean solution energy has a standard error of about 0.24 eV (34% of its typical size), and its mean barrier one of 0.23 eV (18%). In other hosts those are 0.16 eV (26%) and 0.18 eV (16%)."}, {"for": ["amorphous Hf₄₁Si₁₁N₄₈", "amorphous MoN", "amorphous Mo₂C", "amorphous Mo₃₆Si₁₈N₄₆", "amorphous NbN", "amorphous Ru₃₇Ta₃₇N₂₆", "amorphous Ru₄₆W₂₈N₂₆", "amorphous TaB₂", "amorphous TaC", "amorphous TaN", "amorphous Ta₂N", "amorphous Ta₃₆Si₁₄N₅₀", "amorphous Ta₃₉Al₁₄N₄₇", "amorphous Ta₄N", "amorphous Ta₄N₅", "amorphous Ta₄₀W₃₅Si₂₅", "amorphous Ta₅₀C₂₅N₂₅", "amorphous Ta₅₀N₃₂O₁₈", "amorphous Ta₅₀Si₂₀N₃₀", "amorphous Ta₇₅Si₂₅", "amorphous TiB₂", "amorphous TiN", "amorphous TiSi", "amorphous Ti₃₅Al₁₅N₅₀", "amorphous Ti₃₅Si₂₂N₄₃", "amorphous Ti₃₇Al₂₇C₃₆", "amorphous Ti₃₈B₂₅N₃₇", "amorphous Ti₄₂C₁₇N₄₁", "amorphous Ti₄₂Si₈N₅₀", "amorphous Ti₄₇N₃₃O₂₀", "amorphous VN", "amorphous WN", "amorphous WSi₂", "amorphous W₂C", "amorphous W₂N", "amorphous W₃₆Si₁₄N₅₀", "amorphous W₃₉Si₂₃N₃₈", "amorphous W₄N", "amorphous W₅₀Si₂₀N₃₀", "amorphous W₆₄B₂₀N₁₆", "amorphous ZrB₂", "amorphous Zr₄₁Si₁₁N₄₈"], "about": "Plane-wave PAW DFT, on paths that a learned potential proposed, in cells of 100 to 120 atoms that learned potentials quenched. The other methods are single points on them, and PBEsol's and RPBE's are scaled to their own volumes. This missed its check. It rests on three loose measurements of Cu's activation energy, with a mark of 25% on average. The last probably includes the energy of solution, and our mean top over the element is 58% under it. We found no value that we could use for amorphous Ta–N, Ta–Si–N, Ti–Si–N, W–N or a carbide. In 32 scored cases in metallic glasses the same barrier was on average 53% off, and too low in all. So these single hops' barriers and rates shouldn't be taken for those of long-range diffusion. No solution energy was checked. Sites differ, so in nitrides and carbides a case's mean solution energy has a standard error of about 0.24 eV (34% of its typical size), and its mean barrier one of 0.23 eV (18%). In other hosts those are 0.16 eV (26%) and 0.18 eV (16%)."}]}]}